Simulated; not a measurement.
{"formula": "LiNdP4N8", "space_group": "Pnma", "property": "electric field gradients and quadrupole couplings", "method": {"name": "r²SCAN", "program": "our DFT code", "known_error": "In our tests on 74 crystals, 83 quadrupole couplings of various elements lay typically 10% from the measured ones, and within 25% four times in five, though small ones can be far off."}, "notes": ["The gradients are for atoms at rest. Vzz is the tensor's principal value of largest size. A coupling is the size of eQVzz/h, for the isotope's tabulated quadrupole moment Q (Stone, IAEA, INDC(NDS)-0833, 2021). A site's number counts its element's sites in the structure's order.", "Any hyperfine field from the 4f moments of Nd is left out.", "The remaining notes are on the crystal's structure and ground state.", "Nd is calculated as trivalent, with its 4f electrons held in the core, so their moment and levels are left out. Its PAW file is pslibrary's, regenerated with an added f projector that was set by agreement with VASP.", "The gap in r²SCAN is usually too narrow, but the 4f levels that are left out, above all Pr's and Tb's, can really lie inside a wide gap, and make the real one narrower still."], "caution": "Some of these results are doubtful; see the notes after them.", "values": {"sites": {"Li": {"Vzz_1e21_V_per_m2": 0.085, "asymmetry": 0.76, "isotope": "7Li", "quadrupole_coupling_size_MHz": 0.083, "highest_NQR_line_MHz": 0.045}, "Nd": {"Vzz_1e21_V_per_m2": null}, "P1": {"Vzz_1e21_V_per_m2": 0.99, "asymmetry": 0.27}, "P2": {"Vzz_1e21_V_per_m2": -0.6, "asymmetry": 0.63}, "N1": {"Vzz_1e21_V_per_m2": 5.0, "asymmetry": 0.33, "Vzz_axis": "along b", "isotope": "14N", "quadrupole_coupling_size_MHz": 2.47, "highest_NQR_line_MHz": 2.06}, "N2": {"Vzz_1e21_V_per_m2": 6.1, "asymmetry": 0.36, "Vzz_axis": "along b", "isotope": "14N", "quadrupole_coupling_size_MHz": 3.01, "highest_NQR_line_MHz": 2.53}, "N3": {"Vzz_1e21_V_per_m2": 5.75, "asymmetry": 0.52, "Vzz_axis": "at 24° to its shortest bond (to P)", "isotope": "14N", "quadrupole_coupling_size_MHz": 2.84, "highest_NQR_line_MHz": 2.5}, "N4": {"Vzz_1e21_V_per_m2": 5.24, "asymmetry": 0.73, "Vzz_axis": "at 26° to its shortest bond (to P)", "isotope": "14N", "quadrupole_coupling_size_MHz": 2.59, "highest_NQR_line_MHz": 2.41}, "N5": {"Vzz_1e21_V_per_m2": 5.17, "asymmetry": 0.96, "Vzz_axis": "at 29° to its shortest bond (to P)", "isotope": "14N", "quadrupole_coupling_size_MHz": 2.55, "highest_NQR_line_MHz": 2.53}}}, "structure": {"cell": {"a": 8.745, "b": 7.881, "c": 9.135}, "sites": [["Li", "4c", 0.0531, 0.25, 0.0658], ["Nd", "4c", 0.4138, 0.25, 0.0855], ["P", "8d", 0.0704, 0.5628, 0.1908], ["P", "8d", 0.2289, 0.5591, 0.918], ["N", "4c", 0.199, 0.25, 0.42], ["N", "4c", 0.4766, 0.25, 0.6388], ["N", "8d", 0.0763, 0.5661, 0.8171], ["N", "8d", 0.1296, 0.5571, 0.3593], ["N", "8d", 0.1971, 0.0252, 0.0788]], "relaxed_in": "r²SCAN", "starting_structure": "a calculated one from the Materials Project"}, "ground_state": {"method": "r²SCAN", "program": "our DFT code", "energy_above_hull_meV_per_atom": 0, "magnetic_order_without_4f_moments": "none"}, "notes_on_the_results": {"notes": ["In 10²¹ V/m², Vzz comes out as −8.29 (asymmetry 0.18) at Nd. That isn't given as a value, since the 4f electrons are frozen as a round shell, which leaves out their own gradient.", "By Löwdin's projections, N2's p orbital along the axis of Vzz holds 1.31 electrons, and the two across it 1.66 each on average; N3's p orbital along the axis of Vzz holds 1.31 electrons, and the two across it 1.63 each on average; N4's p orbital along the axis of Vzz holds 1.31 electrons, and the two across it 1.61 each on average. These counts move charge from anions to cations, so they compare only between sites with like neighbours, and to about 0.03 electron. In our tests such counts followed large changes of a gradient, but not always those of about 10%.", "Where the asymmetry is near 1, Vzz's sign and axis say little."]}, "run_times": {"this_property": ["Our DFT code, r²SCAN single point with electric field gradients (56 atoms, 72 k-points): 20 s on 16 vCPUs (AMD EPYC).", "Our DFT code, r²SCAN single point (56 atoms, 72 k-points): 38 s on 16 vCPUs (AMD EPYC).", "Together these used 15 vCPU-minutes."]}}